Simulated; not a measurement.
{"formula": "YIr2B2", "space_group": "Fddd", "property": "shifts of the vibrations at Γ with pressure", "method": {"name": "harmonic modes at Γ, from force constants by perturbation theory in r²SCAN, in cells with 2% less and more volume, with the shape and atoms relaxed", "program": "The DFT code, with our own scripts for the modes and their slopes", "known_error": "In our only test on a metal, Sb, the slope was nearly twice the measured one, while in 14 insulators without moments, half of 62 measured slopes, all under 10 cm⁻¹ per GPa, were met within 0.4."}, "notes": ["A Grüneisen parameter is −d ln ν/d ln V, and a slope is that times the frequency over the bulk modulus, both at zero pressure and 0 K.", "In our tests, two codes' Grüneisen parameters differed by up to 0.15 for lines above 170 cm⁻¹, and mostly by up to 0.4 for those from 90 to 150, and none under 90 was compared. For a line near 90 cm⁻¹ that pressure softens fast, they were −5.9 and −4.4.", "In our tests on 20 non-magnetic metals in r²SCAN, 1.5 times the k-points along each axis changed the highest line's Grüneisen parameter by 3% or less in 18, and by 10 and 14% in the other two.", "The k-points can move a metal's low modes far: in our tests a denser mesh raised one by half in one metal, and made a large imaginary one real in another.", "Wavevectors q are in the reciprocal axes of the conventional cell. After ≡ comes the shortest equivalent one.", "The values leave out spin–orbit coupling."], "caution": "Some of these results are doubtful; see the notes after them.", "values": {"highest_mode_slope_cm-1_per_GPa": 6.0, "highest_mode_gruneisen_parameter": 1.5, "least_gruneisen_parameter_of_modes_from_50_cm-1": -0.06, "modes": [{"frequency_cm-1": 75, "symmetry": "B1u", "allowed_in": "infrared", "gruneisen_parameter": 3.6, "slope_cm-1_per_GPa": 1.3, "kinetic_energy_and_motion": "Y 81%, Ir 18%"}, {"frequency_cm-1": 103, "symmetry": "B1g", "allowed_in": "Raman", "gruneisen_parameter": 0.6, "slope_cm-1_per_GPa": 0.3, "kinetic_energy_and_motion": "Y 54%, Ir 43%"}, {"frequency_cm-1": 106, "symmetry": "B3u", "allowed_in": "infrared", "gruneisen_parameter": 2.0, "slope_cm-1_per_GPa": 1.0, "kinetic_energy_and_motion": "Ir 71%, Y 28%"}, {"frequency_cm-1": 107, "symmetry": "B2u", "allowed_in": "infrared", "gruneisen_parameter": 2.7, "slope_cm-1_per_GPa": 1.4, "kinetic_energy_and_motion": "Y 75%, Ir 25%"}, {"frequency_cm-1": 109, "symmetry": "B3g", "allowed_in": "Raman", "gruneisen_parameter": 0.6, "slope_cm-1_per_GPa": 0.3, "kinetic_energy_and_motion": "Ir 92%"}, {"frequency_cm-1": 125, "symmetry": "B1g", "allowed_in": "Raman", "gruneisen_parameter": 1.2, "slope_cm-1_per_GPa": 0.8, "kinetic_energy_and_motion": "Ir 54%, Y 45%"}, {"frequency_cm-1": 125, "symmetry": "B3g", "allowed_in": "Raman", "gruneisen_parameter": 2.6, "slope_cm-1_per_GPa": 1.6, "kinetic_energy_and_motion": "Y 86%"}, {"frequency_cm-1": 133, "symmetry": "B2g", "allowed_in": "Raman", "gruneisen_parameter": 0.4, "slope_cm-1_per_GPa": 0.2, "kinetic_energy_and_motion": "Ir 66%, Y 33%"}, {"frequency_cm-1": 145, "symmetry": "B2g", "allowed_in": "Raman", "gruneisen_parameter": 2.0, "slope_cm-1_per_GPa": 1.4, "kinetic_energy_and_motion": "Y 65%, Ir 34%"}, {"frequency_cm-1": 153, "symmetry": "B3u", "allowed_in": "infrared", "gruneisen_parameter": 2.6, "slope_cm-1_per_GPa": 1.9, "kinetic_energy_and_motion": "Y 54%, Ir 45%"}, {"frequency_cm-1": 169, "symmetry": "B2u", "allowed_in": "infrared", "gruneisen_parameter": 1.4, "slope_cm-1_per_GPa": 1.2, "kinetic_energy_and_motion": "Ir 93%"}, {"frequency_cm-1": 182, "symmetry": "Ag", "allowed_in": "Raman", "gruneisen_parameter": 1.74, "slope_cm-1_per_GPa": 1.5, "kinetic_energy_and_motion": "Ir 99%"}, {"frequency_cm-1": 203, "symmetry": "Au", "allowed_in": "neither Raman nor infrared", "gruneisen_parameter": 1.89, "slope_cm-1_per_GPa": 1.9, "kinetic_energy_and_motion": "Ir 99%"}, {"frequency_cm-1": 206, "symmetry": "B3g", "allowed_in": "Raman", "gruneisen_parameter": 1.74, "slope_cm-1_per_GPa": 1.7, "kinetic_energy_and_motion": "Ir 90%"}, {"frequency_cm-1": 232, "symmetry": "B2g", "allowed_in": "Raman", "gruneisen_parameter": 1.95, "slope_cm-1_per_GPa": 2.2, "kinetic_energy_and_motion": "Ir 98%"}, {"frequency_cm-1": 289, "symmetry": "B1g", "allowed_in": "Raman", "gruneisen_parameter": -0.06, "slope_cm-1_per_GPa": -0.1, "kinetic_energy_and_motion": "B 98%"}, {"frequency_cm-1": 290, "symmetry": "B3g", "allowed_in": "Raman", "gruneisen_parameter": 0.4, "slope_cm-1_per_GPa": 0.6, "kinetic_energy_and_motion": "B 98%"}, {"frequency_cm-1": 334, "symmetry": "B3u", "allowed_in": "infrared", "gruneisen_parameter": 0.5, "slope_cm-1_per_GPa": 0.8, "kinetic_energy_and_motion": "B 96%"}, {"frequency_cm-1": 376, "symmetry": "B1u", "allowed_in": "infrared", "gruneisen_parameter": 0.47, "slope_cm-1_per_GPa": 0.8, "kinetic_energy_and_motion": "B 98%"}, {"frequency_cm-1": 474, "symmetry": "B2g", "allowed_in": "Raman", "gruneisen_parameter": 1.62, "slope_cm-1_per_GPa": 3.7, "kinetic_energy_and_motion": "B 98%; stretches Ir–B"}, {"frequency_cm-1": 488, "symmetry": "B2u", "allowed_in": "infrared", "gruneisen_parameter": 1.51, "slope_cm-1_per_GPa": 3.5, "kinetic_energy_and_motion": "B 96%; stretches Ir–B"}, {"frequency_cm-1": 528, "symmetry": "Au", "allowed_in": "neither Raman nor infrared", "gruneisen_parameter": 1.24, "slope_cm-1_per_GPa": 3.1, "kinetic_energy_and_motion": "B 99%; stretches Ir–B"}, {"frequency_cm-1": 532, "symmetry": "Ag", "allowed_in": "Raman", "gruneisen_parameter": 1.4, "slope_cm-1_per_GPa": 3.6, "kinetic_energy_and_motion": "B 99%; stretches Ir–B"}, {"frequency_cm-1": 706, "symmetry": "B1u", "allowed_in": "infrared", "gruneisen_parameter": 2.01, "slope_cm-1_per_GPa": 6.8, "kinetic_energy_and_motion": "B 97%; stretches Ir–B"}, {"frequency_cm-1": 736, "symmetry": "B3u", "allowed_in": "infrared", "gruneisen_parameter": 1.89, "slope_cm-1_per_GPa": 6.7, "kinetic_energy_and_motion": "B 98%; stretches Ir–B"}, {"frequency_cm-1": 746, "symmetry": "B3g", "allowed_in": "Raman", "gruneisen_parameter": 1.82, "slope_cm-1_per_GPa": 6.5, "kinetic_energy_and_motion": "B 97%; stretches Ir–B"}, {"frequency_cm-1": 838, "symmetry": "B1g", "allowed_in": "Raman", "gruneisen_parameter": 1.5, "slope_cm-1_per_GPa": 6.0, "kinetic_energy_and_motion": "B 100%; stretches Ir–B"}], "bulk_modulus_GPa": 208, "percent_change_of_axes_for_1_percent_of_volume": {"a": 0.55, "b": 0.26, "c": 0.19}}, "structure": {"origin_choice": 2, "cell": {"a": 5.825, "b": 9.28, "c": 10.778}, "sites": [["Y", "8a", 0.125, 0.125, 0.125], ["Ir", "16g", 0.125, 0.125, 0.497], ["B", "16f", 0.125, 0.4442, 0.125]], "relaxed_in": "r²SCAN", "starting_structure": "a measured one from the Crystallography Open Database"}, "ground_state": {"method": "r²SCAN", "program": "dft", "energy_above_hull_meV_per_atom": 0, "magnetic_order": "none"}, "notes_on_the_results": {"notes": ["If it's really a metal, free electrons largely hide the infrared lines.", "Its harmonic spectrum, by frozen waves, has a mode of 10i cm⁻¹ at the zone-boundary point q = (1, 0, 0) ≡ (0, 1, 1), so the crystal may distort at 0 K, and all of this is for the undistorted structure."]}, "run_times": {"this_property": ["r²SCAN relaxation in a fixed cell, 8 runs (10 atoms, 9×9×9 k-mesh): from 9 s (1 step) to 17 s (4 steps) on 16 vCPUs (AMD EPYC), summing to 99 s.", "r²SCAN DFPT Γ-point phonons with their ground state, 3 runs (10 atoms, 9×9×9 k-mesh): 9.8 to 14 min each on 16 vCPUs (AMD EPYC), summing to 35 min.", "Together these used 9.7 vCPU-hours."]}}